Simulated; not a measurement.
{"formula": "Ca12P5N2", "space_group": "C2/m", "property": "electric field gradients and quadrupole couplings", "method": {"name": "r²SCAN+rVV10", "program": "dft", "known_error": "In our tests on 74 crystals, none a known magnet or with a U, 83 quadrupole couplings lay typically 10% from the measured ones, but small ones can be far off, and in four salts with nearly degenerate d orbitals Fe's Mössbauer splittings were mostly 1.6 to 3 times too large."}, "notes": ["The gradients are for atoms at rest. Vzz is the tensor's principal value of largest size. A coupling is the size of eQVzz/h, for the isotope's tabulated quadrupole moment Q (Stone, IAEA, INDC(NDS)-0833, 2021). A site's number counts its element's sites in the structure's order.", "The gradients are those of the magnetic state, whose order, uneven filling of the orbitals or slight distortion can give a site a gradient or an asymmetry that the structure's symmetry forbids. Where it makes a site's atoms differ, the largest is given. An NQR line leaves out the hyperfine field of that order, which would split it."], "caution": "The crystal's structure or ground state is in some doubt; see the notes after the results.", "structure": {"cell": {"a": 15.703, "b": 7.248, "c": 8.947, "beta": 106.5}, "sites": [["Ca", "4i", 0.0043, 0, 0.3226], ["Ca", "4i", 0.499, 0, 0.315], ["Ca", "8j", 0.1511, 0.2491, 0.0729], ["Ca", "8j", 0.1629, 0.2583, 0.5836], ["P", "2a", 0, 0, 0], ["P", "4i", 0.3089, 0, 0.1511], ["P", "4i", 0.3142, 0, 0.6623], ["N", "4h", 0, 0.2464, 0.5]], "relaxed_in": "r²SCAN+rVV10", "starting_structure": "a calculated one from the Alexandria database"}, "values": {"sites": {"Ca1": {"Vzz_1e21_V_per_m2": 6.59, "asymmetry": 0.62, "isotope": "43Ca", "quadrupole_coupling_size_MHz": 6.5, "highest_NQR_line_MHz": 1.34}, "Ca2": {"Vzz_1e21_V_per_m2": -1.44, "asymmetry": 0.36, "isotope": "43Ca", "quadrupole_coupling_size_MHz": 1.42, "highest_NQR_line_MHz": 0.3}, "Ca3": {"Vzz_1e21_V_per_m2": -1.53, "asymmetry": 0.32, "isotope": "43Ca", "quadrupole_coupling_size_MHz": 1.51, "highest_NQR_line_MHz": 0.32}, "Ca4": {"Vzz_1e21_V_per_m2": -2.98, "asymmetry": 0.3, "isotope": "43Ca", "quadrupole_coupling_size_MHz": 2.94, "highest_NQR_line_MHz": 0.623}, "P1": {"Vzz_1e21_V_per_m2": 1.71, "asymmetry": 0.68}, "P2": {"Vzz_1e21_V_per_m2": -1.36, "asymmetry": 0.24}, "P3": {"Vzz_1e21_V_per_m2": -1.13, "asymmetry": 0.58}, "N": {"Vzz_1e21_V_per_m2": -0.92, "asymmetry": 0.56, "Vzz_axis": "along b", "isotope": "14N", "quadrupole_coupling_size_MHz": 0.457, "highest_NQR_line_MHz": 0.407}}}, "ground_state": {"method": "r²SCAN+rVV10", "program": "dft", "energy_above_hull_meV_per_atom": 79, "magnetic_order": "ferromagnetic", "kind_of_order_is_decided_in_this_method": false}, "notes_on_the_results": {"notes": ["By Löwdin's projections, N's p orbital along the axis of Vzz holds 1.47 electrons, and the two across it 1.45 each on average. These counts move charge from anions to cations, so they compare only between sites with like neighbours, and to about 0.03 electron. In our tests an imbalance of under 0.2 electron followed the gradient poorly.", "At Ca1, Ca2, Ca3, Ca4, P1, P2 and P3, a coarser mesh of k-points may change the gradient by up to a quarter, or by 0.04 × 10²¹ V/m² where it is small.", "The remaining notes are on the crystal's structure and ground state.", "The magnetic order is undecided, since the lowest states are too close to rank with confidence. DFT often gives a metal weak moments that the real one lacks, so this one's may not be real."]}, "run_times": {"this_property": ["r²SCAN+rVV10 single point with electric field gradients, 2 runs (19 atoms, spin-polarised): 90 s (480 k-points) and 2.4 min (245 k-points) on 16 vCPUs (AMD EPYC).", "r²SCAN+rVV10 single point (19 atoms, 245 k-points, spin-polarised): 77 s on 16 vCPUs (AMD EPYC).", "Together these used 83 vCPU-minutes."]}}